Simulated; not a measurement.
{"formula": "Ti10Ge3Sb3", "space_group": "P-62m", "property": "orbital make-up of the electronic states", "method": {"name": "r²SCAN, with Löwdin's projections of the states", "program": "our DFT code", "known_error": "In our tests on 61 crystals, our DFT code and VASP agreed within 0.05 eV on a centre and 1 point on a share nine times in ten, but another choice of orbitals often changes a share by 10 to 60% of itself, and typically moves a centre by 0.1 eV, or by 0.3 for an early metal's d and 0.7 for a metal's p."}, "notes": ["Our DFT code projects the states on free atoms' orbitals, made orthogonal by Löwdin's method, and our own script averages over energy, so counts and shares are approximate.", "A shell's centre is the mean energy of the middle 80% of its filled states, over all its element's atoms, and its marks are the means around their 10% and 90% points. Its count includes its share of the bonds, so a formally empty shell has one too.", "Energies are from the Fermi level, and states are counted down to −17 eV. A shell may have gaps between its marks, so its centre is a mean and needn't be a level. Weight in a distant band can pull a mark far out, and the centre too.", "Densities of states are of both spins, and are converged to about 5%, except beside narrow peaks and in dips. Those at the Fermi level are averaged over about 0.1 eV, so beside a steep edge they take in its tail.", "The rest of the states lies in shells that aren't named, such as most elements' outer s, or in no orbital, as between the atoms. Most metals' empty p shells aren't projected on, so their neighbours' counts and shares take in part of that weight.", "These states are calculated without spin–orbit coupling, which would split Sb 5p."], "caution": "The crystal's structure or ground state is in some doubt; see the notes after the results.", "values": {"filled_shells": {"Ti 3d": {"electrons_per_atom": 3.0, "centre_eV": -1.63, "lower_mark_eV": -4.8, "upper_mark_eV": -0.3}, "Ge 4s": {"electrons_per_atom": 1.4, "centre_eV": -9.13, "lower_mark_eV": -10.6, "upper_mark_eV": -6.1}, "Ge 4p": {"electrons_per_atom": 3.3, "centre_eV": -3.18, "lower_mark_eV": -5.6, "upper_mark_eV": -1.7}, "Sb 5s": {"electrons_per_atom": 1.5, "centre_eV": -10.7, "lower_mark_eV": -11.7, "upper_mark_eV": -7.2}, "Sb 5p": {"electrons_per_atom": 3.7, "centre_eV": -4.08, "lower_mark_eV": -6.1, "upper_mark_eV": -2.1}}, "states_at_the_fermi_level_per_eV_per_atom": 0.7, "mean_states_per_eV_per_atom_in_ranges_from_the_fermi_level": {"−1.5 to 0 eV": 0.79, "−0.3 to 0 eV": 0.73, "0 to 0.3 eV": 0.85, "0 to 1.5 eV": 1.0}, "shares_at_the_fermi_level_percent": {"Ti 3d": 91, "Ge 4p": 2, "Sb 5p": 1, "the rest": 6}, "states_at_the_fermi_level_per_eV_per_atom_of_its_element": {"Ti 3d": 1.01, "Ge 4s": 0.007, "Ge 4p": 0.064, "Sb 5s": 0.008, "Sb 5p": 0.052}}, "structure": {"cell": {"a": 7.784, "c": 5.31}, "sites": [["Ti", "3f", 0.2582, 0, 0], ["Ti", "3g", 0.7672, 0, 0.5], ["Ti", "4h", "1/3", "2/3", 0.2384], ["Ge", "3f", 0.6189, 0, 0], ["Sb", "3g", 0.3995, 0, 0.5]], "relaxed_in": "r²SCAN", "starting_structure": "a calculated one from the Alexandria database"}, "ground_state": {"method": "r²SCAN", "program": "our DFT code", "energy_above_hull_meV_per_atom": 59, "magnetic_order": "ferromagnetic", "kind_of_order_is_decided_in_this_method": false}, "notes_on_the_results": {"notes": ["Within 1.5 eV of the Fermi level the density of states, per eV and atom and averaged over about 0.1 eV, is highest (1.55) at +1.45 eV. Within 1.5 eV of the Fermi level it is lowest (0.42) at the lower end of that range.", "The remaining notes are on the crystal's structure and ground state.", "The magnetic order is undecided, since the lowest states are too close to rank with confidence. DFT often gives a metal weak moments that the real one lacks, so this one's may not be real."]}, "run_times": {"this_property": ["Our DFT code, r²SCAN single point with density of states (16 atoms, 252 k-points, 1,300-point k-mesh for the density of states, spin-polarised): 2.0 min on 16 vCPUs (AMD EPYC)."]}}